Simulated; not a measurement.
{"formula": "MnSO4", "space_group": "Cmcm", "property": "surface energy and band edges", "of": {"face": "(1 1 0)", "termination": "O, with S at 1.50 Å and 2 O at 1.94 Å beneath it as cut"}, "method": {"name": "r²SCAN+U (U = 1.7 eV on Mn) on a slab, with HSE06 for the band edges that are marked so", "program": "dft", "known_error": "Magnets with a gap are untested, and on ten faces of other crystals ionisation energies were on average 0.8 eV too low in r²SCAN and 0.4 eV off in HSE06, and up to 1.7 and 1.1 too low. No slab in those tests had a U."}, "notes": ["The slab was started in the crystal's magnetic order, and no other was tried at the face.", "The band edges are the crystal's own, and leave out the face's states in the gap.", "The moments are sizes, for each element's outermost atoms, however deep those lie. Each is within a sphere whose radius is about 0.4 of its atom's shortest bond, so a change in that bond at the face changes the value by that alone.", "The cut isn't flat, but goes round some atoms.", "The cut breaks 12.1 Mn–O (2.24 Å) bonds per nm², for the two new faces together.", "With a U, the d or f electrons at a face may have several states, and no other was sought.", "The slab is bare and stoichiometric. A learned potential (PET-OMat) chose its cut and starting positions, from which r²SCAN+U relaxed it, with its middle held. A reconstruction may have been missed.", "The remaining notes are on the crystal's structure and ground state.", "In our tests on oxides of divalent Mn or Ni, the gap in r²SCAN with a U was mostly too narrow, by up to 1.8 eV.", "r²SCAN+U can choose the wrong magnetic order, or give one to a crystal that really has none."], "caution": "The crystal's structure or ground state is in some doubt; see the notes after the results.", "structure": {"cell": {"a": 5.285, "b": 8.078, "c": 6.826}, "sites": [["Mn", "4a", 0, 0, 0], ["S", "4c", 0, 0.3536, 0.25], ["O", "8f", 0, 0.2544, 0.0709], ["O", "8g", 0.2302, 0.4622, 0.25]], "relaxed_in": "r²SCAN+U (U = 1.7 eV on Mn)", "starting_structure": "a measured one from the Crystallography Open Database", "slab": {"atoms": 60, "thickness_A": 22.1, "surface_cell": {"a": 4.83, "b": 6.83, "gamma": 90.0}}}, "values": {"surface_energy_J_per_m2": 0.73, "ionisation_energy_eV": 9.33, "electron_affinity_eV": 4.48, "ionisation_energy_hse06_eV": 10.11, "electron_affinity_hse06_eV": 4.14, "gap_at_face_eV": 3.99, "filled_surface_states_above_valence_top_eV": 0.69, "empty_surface_states_below_conduction_bottom_eV": 0.18, "tensile_surface_stress_averaged_over_directions_N_per_m": 0.2, "outer_atoms_move_out_from_slab_middle_A": {"O": -0.08}, "moment_within_spheres_of_topmost_atoms_μB": {"Mn": 4.11}, "their_moment_within_spheres_in_the_crystal_μB": {"Mn": 4.25}}, "ground_state": {"method": "r²SCAN+U", "program": "dft", "energy_above_hull_meV_per_atom": 0, "magnetic_order": "antiferromagnetic"}, "notes_on_the_results": {"notes": ["Another cut of this face gives 0.75 J/m².", "The remaining notes are on the crystal's structure and ground state.", "In rougher runs, whose k-points may differ, another magnetic order has nearly the lowest one's energy, and a gap in r²SCAN+U that is about 0.6 eV narrower."]}, "run_times": {"this_property": ["The learned potential PET-OMat, first guess at the structure, which DFT may not use (12 atoms): 12 s on 4 vCPUs (AMD EPYC).", "The learned potential PET-OMat, screening and relaxations of candidate slabs, 3 runs (at most 96 atoms): from 2.0 min (1 face) to 10 min (13 faces) on 16 vCPUs (AMD EPYC), summing to 14 min.", "r²SCAN+U relaxation in a fixed cell, 8 runs (spin-polarised, cell with vacuum): from 33 s (36 atoms, 12 k-points, 5 steps) to 1.8 min (60 atoms, 12 k-points, 7 steps) on 16 vCPUs (AMD EPYC), summing to 8.8 min.", "r²SCAN+U single point, 13 runs (spin-polarised): from 13 s (24 atoms, 60 k-points) to 66 s (60 atoms, 15 k-points, cell with vacuum) on 16 vCPUs (AMD EPYC), summing to 7.0 min.", "r²SCAN+U single point, 2 runs (12 atoms, spin-polarised): 17 s (90 k-points) and 20 s (80 k-points) on 4 vCPUs (AMD EPYC).", "r²SCAN+U single point with band energies, 4 runs (spin-polarised, cell with vacuum): from 88 s (72 atoms, 8 k-points, bands at 18 k-points) to 2.6 min (60 atoms, 15 k-points, bands at 29 k-points) on 16 vCPUs (AMD EPYC), summing to 7.9 min.", "r²SCAN+U single point with band energies, 2 runs (12 atoms, bands at 1 k-point, spin-polarised): 13 s (48 k-points) and 13 s (63 k-points) on 4 vCPUs (AMD EPYC).", "HSE06 single point with band energies (12 atoms, 48 k-points, bands at 4 k-points, spin-polarised): 27 s on 16 vCPUs (AMD EPYC).", "HSE06 single point, 4 runs (6 k-points, spin-polarised, cell with vacuum): from 11 min (36 atoms) to 30 min (48 atoms) on 16 vCPUs (AMD EPYC), summing to 80 min.", "Together these used 32 vCPU-hours.", "These runs were for 4 cuts of its faces together."]}}